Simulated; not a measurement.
{"formula": "CaAl2O4", "space_group": "P2_1/c", "property": "point defect", "of": {"defect": "F on O's site", "site": ["O", "4e", 0.4886, 0.6578, 0.5612]}, "method": {"name": "HSE06 supercell at one k-point, with the atoms held where r²SCAN left them after a search in PBEsol, and corrected for its size", "program": "VASP 6.6.1, with our DFT code for the band gap and the permittivities, and pydefect 0.10.1 for the correction", "known_error": "Twenty donors' levels were 0.13 eV from measured ones on average, but the eight deeper than 0.1 eV were 0.3 off and the worst 1.2."}, "notes": ["Only the nearest neighbours are listed, so longer bonds may be left out.", "The remaining notes are on the crystal's structure and ground state.", "The measured crystal that matches it was made under high pressure, and may be only metastable at normal pressure.", "A real form can lie above another if it is made at high pressure or temperature. DFT can also misrank two forms, as r²SCAN puts rutile above anatase, and hcp Co above bcc.", "The gap in r²SCAN is typically 20 to 30% too narrow, by our tests."], "caution": "Some of these results are doubtful; see the notes after them.", "values": {"host_band_gap_eV": 6.26, "stable_charges": null, "transition_levels": [{"charges": "+1/-1", "above_valence_band_eV": null, "below_conduction_band_eV": null}]}, "structure": {"cell": {"a": 7.937, "b": 8.604, "c": 10.274, "beta": 94.99}, "sites": [["Ca", "4e", 0.0008, 0.2141, 0.128], ["Ca", "4e", 0.4653, 0.2413, 0.1461], ["Al", "4e", 0.1787, 0.5559, 0.1388], ["Al", "4e", 0.2255, 0.0591, 0.3682], ["Al", "4e", 0.2934, 0.6081, 0.6162], ["Al", "4e", 0.304, 0.0976, 0.8901], ["O", "4e", 0.0212, 0.5156, 0.8301], ["O", "4e", 0.151, 0.7424, 0.0726], ["O", "4e", 0.2147, 0.0654, 0.0393], ["O", "4e", 0.23, 0.2442, 0.2921], ["O", "4e", 0.2712, 0.0777, 0.5376], ["O", "4e", 0.2844, 0.5752, 0.2974], ["O", "4e", 0.3495, 0.5665, 0.7824], ["O", "4e", 0.4886, 0.6578, 0.5612]], "relaxed_in": "r²SCAN", "starting_structure": "a measured one from the Crystallography Open Database"}, "ground_state": {"method": "r²SCAN", "program": "our DFT code", "energy_above_hull_meV_per_atom": 10, "magnetic_order": "none"}, "notes_on_the_results": {"notes": ["Charges from +1 to −1 were calculated, in a supercell of 112 atoms whose images lie 11.7 Å apart. There, at one mean-value k-point, away from Γ, VASP relaxed twelve defect structures with PBEsol, and then, with r²SCAN, the best at each charge that the defect held. A relaxation stops, often at its first step in the second functional, once it is predicted to gain under 4 meV more in the first or 8 meV in the second, and that gain is counted. One that runs out of steps may have up to 50 meV left. The size correction (after Kumagai and Oba) uses a static permittivity of 7.9 to 11.0 by axis. Of three sites it is on the one that is lowest at a charge of +1, by 0.21 and 0.31 eV in PBEsol. Its other charges were started only there, and on another site its levels may differ. Of the eight sites that O has, only three were calculated.", "VASP then ran HSE06 on three of the defect's structures and on the perfect cell, with the atoms held. Those are the states that were stable in r²SCAN or might become so, and the hybrid hasn't tested any other charge. The valence-band top is the perfect cell's highest level, moved by r²SCAN's step from its k-point to the true top, and the gap of 6.3 eV is HSE06's by our DFT code.", "As the Fermi level rises through the gap, the defect's charge seems to go from +1 to −1. (+1/−1) isn't settled: at a charge of 0, the study in r²SCAN, with self-interaction taken out, traps its electron, and the hybrid binds it less than that study does, and by under 0.6 eV if at all, on a structure from that study. Whatever that state's energy, the charges +1 and −1 cross 5.45 eV above the valence-band top and 0.81 eV below the conduction-band bottom, so the donor level is at least that deep. The charge of −1 may not be stable at all, since the state at a charge of 0 may lie lower.", "Counting from the valence-band top, the study from r²SCAN's energies, in the same gap, has (+1/0) at 5.23 eV; (0/−1) unsettled at 5.71 eV. That study's energy at a charge of 0 isn't plain r²SCAN's, whose self-interaction tends to spread a carrier. The trapped electron's energy is taken from its orbital, as calculated in the same structure without that carrier. Not all of that study's levels are settled.", "At a charge of +1, it has 2 Al at 1.86 Å and 1 Ca at 2.53 Å, where O had 2 Al at 1.75 Å and 1 Ca at 2.31 Å. At a charge of −1, it has 3 Al at 1.92 to 2.59 Å and 1 Ca at 2.65 Å, where O had 2 Al at 1.75 Å and 1 Ca at 2.31 Å (of which 1 Ca is now 2.89 Å away and 1 Al is now 3.03 Å away), and lies 1.9 Å off the site.", "With self-interaction taken out, the study in r²SCAN traps an electron 1.03 eV from the conduction-band bottom, at a charge of 0. Methods can differ by half an eV or more on such a carrier, even on one structure.", "These further numbers aren't settled. A state at a charge of 0 isn't counted, since a carrier is bound less than in r²SCAN with its self-interaction taken out. If it is counted, then by HSE06's own states, at +1, 0 and −1, the metastable (+1/0) lies 0.38 eV below the conduction-band bottom.", "HSE06 often makes so wide a gap too narrow, by a few tenths of an eV or, in the widest, by over 2 eV, so levels may lie further from one edge or both than is given, and one just inside the true gap may be missed.", "The remaining notes are on the crystal's structure and ground state.", "The crystal lies 10 meV per atom above another structure of this formula, one from the Materials Project in space group P2_1/m."]}, "run_times": {"this_property": ["Our DFT code, r²SCAN single point (56 atoms, 18 k-points): 10 s on 16 vCPUs (AMD EPYC).", "Our DFT code, HSE06 single point with band energies (56 atoms, 8 k-points, bands at 2 k-points): 3.9 min on 16 vCPUs (AMD EPYC).", "Our DFT code, r²SCAN single point with band energies (56 atoms, 36 k-points, bands at 4 k-points): 15 s on 16 vCPUs (AMD EPYC).", "Our DFT code, r²SCAN DFPT Γ-point phonons, permittivity and Born charges with their ground state (56 atoms, 18 k-points, further k-points of its own for the field's response): 2.3 min on 16 vCPUs (AMD EPYC).", "pydefect, finite-size charge corrections, 17 runs: 2 to 3 s each on 4 vCPUs, summing to 42 s.", "Its runs, timed or not, include those on the perfect crystal, and the semilocal search for the defect's structures."]}}